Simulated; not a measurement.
{"material": "amorphous SiO₂/largely crystalline HfO₂ with an oxide layer of 75% Ca and 25% Ti", "family": "dipole layers between amorphous silica and largely crystalline hafnia", "design": {"dopant": "Ti", "codopant": "Ca", "share": 75}, "added_cations_1e14_per_cm2": {"Ca": 5.44, "Ti": 1.81}, "method": "Learned potentials made this structure. NEP89 quenched the two films, and PET-MAD relaxed them, and then, with every mass set to 25 u, melted the middle of the stack at 5000 K, held it at 3200 K for 4.5 ps, cooled it to 1400 K in 9 ps and then to 100 K, and relaxed it. r²SCAN at 500 eV (PAW, Γ point, dipole correction) then relaxed it for up to 12 steps, towards 0.12 eV/Å. Atoms tagged 0 stayed where the potentials put them, and those tagged 2 moved as one body. The undoped stacks' and crystalline oxides' values were calculated beforehand in the DFT code, with the same PAW files. A threshold shift is the vacuum step of a blank, which is the same stack with a layer of HfO₂, less this stack's.", "check_against_measurements": "This method missed its check: for six elements, differences between mean shifts were 0.32 V off, where 0.25 was allowed and predicting no change gives 0.44. That supports a large change's direction, and not its size. The other quantities are unchecked. No measured shift was compared for Ca. Measured with Ti alone, in other stacks: about +0.25 V for 1 nm of its oxide (Maeng et al., Applied Physics Letters 96, 082905, 2010).", "limits": "There is no silicon channel, gate metal or fixed charge, and the layer was put at the interface by hand. The potentials have no explicit long-range electrostatics. PET-MAD's energies favour large dipoles more than r²SCAN's do, so it probably exaggerates differences between layers. The slab's free faces can set its gap. The melt's height is fixed by an assumed volume for each oxide, which the added thickness mostly repeats.", "note": "This is one small glass. Its step scatters from glass to glass by 0.6 to 1.2 V, depending on the layer, so only the mean of many is a prediction. A state's shares are as the DFT code divides it among the atoms, and another division would give other shares.", "zero_of_the_shifts": "The blank only adds HfO₂ to HfO₂, which should shift nothing, yet its vacuum step lies 0.26 ± 0.05 V from that of the stack with no layer, for an unknown cause. So the zero of these shifts is unsure by about that much, and those from the blank were mostly more negative than the measured ones.", "threshold_shift_of_all_cells_V": {"mean": -0.563, "standard_error": 0.072, "cells": 128, "mean_from_the_stack_with_no_layer": -0.298}, "r2SCAN": {"vacuum_step_hafnia_less_silica_eV": -1.3, "slab_gap_eV": 3.804, "highest_filled_state_shares": {"O": 0.94, "Si": 0.03, "Hf": 0.02, "Ca": 0.02, "Ti": 0.0}, "lowest_empty_state_shares": {"O": 0.2, "Si": 0.0, "Hf": 0.05, "Ca": 0.0, "Ti": 0.75}, "threshold_shift_V": -0.25, "largest_force_left_eV_per_angstrom": 0.774, "dopants": {"Ca": {"effective_coordination_number": 4.9, "oxygen_bond_angstrom": 2.344, "share_of_its_oxygens_on_Si": 0.59, "share_of_its_oxygens_on_Hf": 0.41}, "Ti": {"effective_coordination_number": 3.91, "oxygen_bond_angstrom": 1.842, "share_of_its_oxygens_on_Si": 0.11, "share_of_its_oxygens_on_Hf": 0.67}}, "Si_O_Si_bridges": 45, "oxygens_on_one_Si": 7, "O_O_bonds": 0}, "structure_from_the_learned_potentials": {"cell_angstrom": [10.5, 10.5, 29.0], "elements": "O O Si O O O O O O O Si O O O Si Si O O Si Si O O Si Si O O Si O Si Si O Si Si Si Si Si O Si Si O Si O Si O O O O O Si O O O O O O Si O O O O O O O Si O O Si O O O O O Hf O O Hf O O O O O Hf Hf Hf O Hf O O O O Hf O O O Hf O O Hf Hf O O O O O O O Hf O O O Hf Hf Hf O O O O O O O O Hf O O O Hf Hf Hf O Hf O Hf O O Hf O O O O Hf Hf Hf O O Ca Ca O Ca Ti O Ca O O Ti Ca O O O O Ca O O", "tags": "010111010010110100001001011111000111000000000101000011110111110111111000211212212211112222212211112211211212211121122121221121121222211211221221111111111111111111", "positions_angstrom": [[8.918, 8.432, 8.525], [3.44, 10.479, 12.497], [9.775, 1.052, 7.291], [7.879, 10.14, 10.316], [8.967, 8.053, 11.276], [5.524, 0.746, 11.125], [4.837, 8.443, 8.123], [9.476, 6.399, 13.254], [6.283, 1.078, 8.739], [0.777, 1.049, 6.704], [5.698, 8.078, 13.152], [5.702, 6.305, 5.695], [0.068, 9.89, 10.438], [4.838, 6.842, 10.129], [7.134, 6.383, 6.567], [1.976, 0.368, 13.122], [3.78, 4.45, 5.44], [2.109, 9.531, 5.579], [1.842, 8.138, 6.42], [5.511, 2.351, 8.093], [9.485, 9.046, 13.836], [2.535, 3.349, 7.393], [4.111, 5.93, 6.09], [8.734, 3.318, 10.52], [6.579, 3.515, 7.87], [1.646, 6.396, 16.381], [0.448, 1.093, 10.289], [3.043, 5.886, 11.812], [8.873, 7.885, 12.905], [9.17, 9.127, 10.044], [4.159, 5.885, 7.714], [8.142, 3.76, 7.592], [2.794, 3.078, 8.962], [3.049, 3.061, 13.975], [2.194, 4.549, 11.503], [9.778, 4.87, 12.778], [8.94, 2.442, 6.992], [2.239, 0.499, 6.277], [9.228, 8.556, 6.934], [8.087, 7.658, 6.165], [5.133, 6.892, 8.557], [8.111, 5.044, 6.567], [3.501, 2.99, 6.129], [4.367, 2.756, 9.162], [4.866, 2.257, 6.619], [9.969, 2.353, 10.915], [2.849, 6.98, 5.772], [5.413, 4.589, 11.235], [3.508, 9.333, 8.452], [3.264, 0.193, 7.558], [6.653, 6.576, 8.109], [2.259, 8.384, 7.989], [7.292, 7.883, 13.414], [0.692, 4.83, 11.968], [2.931, 3.324, 12.342], [4.43, 10.039, 11.327], [0.204, 7.961, 6.477], [2.342, 4.306, 9.908], [7.444, 2.292, 10.729], [5.098, 6.589, 12.917], [5.403, 8.853, 11.767], [2.433, 1.568, 14.206], [8.663, 4.085, 9.103], [6.88, 0.854, 10.195], [3.571, 9.746, 10.006], [8.621, 4.402, 11.712], [4.656, 5.927, 11.461], [1.822, 1.82, 9.586], [9.807, 3.825, 14.002], [9.102, 10.183, 6.682], [2.8, 1.732, 5.346], [9.939, 0.973, 8.911], [10.408, 8.061, 23.227], [5.209, 0.061, 19.95], [3.456, 5.062, 17.972], [6.908, 2.813, 23.229], [1.571, 2.628, 19.687], [1.661, 4.106, 23.601], [3.408, 1.338, 21.84], [5.258, 8.0, 19.774], [10.406, 9.312, 21.643], [3.408, 2.812, 23.227], [5.197, 1.138, 18.044], [10.239, 9.219, 19.599], [0.369, 7.54, 18.713], [8.796, 6.708, 18.219], [8.658, 1.667, 23.654], [3.408, 6.588, 21.842], [6.909, 6.588, 21.841], [8.656, 9.356, 23.601], [8.658, 5.475, 22.129], [8.558, 2.73, 19.173], [10.409, 6.59, 21.838], [1.657, 1.665, 23.652], [1.601, 1.122, 18.116], [5.165, 0.842, 15.93], [3.317, 2.183, 17.909], [10.4, 3.836, 19.434], [3.408, 8.062, 23.228], [5.157, 1.666, 23.653], [1.671, 10.242, 19.789], [5.07, 6.894, 16.389], [10.407, 1.339, 21.841], [1.494, 10.381, 16.55], [8.632, 7.961, 19.796], [5.158, 6.916, 23.653], [5.181, 6.507, 18.287], [6.907, 9.311, 21.645], [10.407, 4.063, 21.647], [7.013, 0.057, 17.948], [6.97, 9.194, 19.527], [8.68, 1.341, 17.623], [6.909, 8.06, 23.228], [1.476, 9.711, 14.106], [6.952, 7.803, 18.01], [5.154, 4.106, 23.602], [8.654, 4.108, 23.603], [3.816, 10.135, 17.856], [6.908, 1.338, 21.842], [5.153, 5.169, 20.01], [8.66, 6.915, 23.654], [5.158, 0.225, 22.128], [8.616, 10.49, 20.071], [10.024, 10.332, 17.964], [3.408, 4.062, 21.643], [3.392, 3.739, 19.428], [6.97, 4.02, 19.524], [1.656, 0.226, 22.126], [7.014, 5.341, 18.055], [5.158, 5.476, 22.129], [5.157, 9.356, 23.602], [8.656, 0.227, 22.128], [6.907, 4.061, 21.645], [10.253, 5.152, 17.89], [3.61, 9.146, 19.555], [1.656, 9.356, 23.599], [0.088, 2.436, 17.574], [8.735, 5.21, 20.017], [3.408, 9.31, 21.644], [10.408, 2.812, 23.229], [10.319, 9.518, 15.708], [1.657, 5.476, 22.129], [1.656, 6.915, 23.654], [5.365, 2.748, 19.283], [3.432, 9.939, 15.533], [5.618, 2.792, 12.212], [5.055, 8.766, 14.424], [6.827, 8.401, 15.902], [1.74, 6.326, 18.141], [4.663, 3.114, 14.325], [3.533, 6.118, 15.079], [9.193, 7.976, 16.555], [7.087, 1.868, 13.837], [6.098, 2.2, 15.251], [0.443, 4.321, 15.904], [1.626, 5.166, 19.877], [2.345, 4.204, 14.797], [7.004, 2.456, 16.846], [0.99, 0.975, 12.023], [9.314, 1.609, 13.502], [3.104, 7.506, 18.576], [9.207, 0.681, 15.663]]}, "structure_after_r2SCAN": {"cell_angstrom": [10.5, 10.5, 29.0], "elements": "O O Si O O O O O O O Si O O O Si Si O O Si Si O O Si Si O O Si O Si Si O Si Si Si Si Si O Si Si O Si O Si O O O O O Si O O O O O O Si O O O O O O O Si O O Si O O O O O Hf O O Hf O O O O O Hf Hf Hf O Hf O O O O Hf O O O Hf O O Hf Hf O O O O O O O Hf O O O Hf Hf Hf O O O O O O O O Hf O O O Hf Hf Hf O Hf O Hf O O Hf O O O O Hf Hf Hf O O Ca Ca O Ca Ti O Ca O O Ti Ca O O O O Ca O O", "tags": "010111010010110100001001011111000111000000000101000011110111110111111000211212212211112222212211112211211212211121122121221121121222211211221221111111111111111111", "positions_angstrom": [[8.918, 8.432, 8.525], [3.599, 10.34, 12.474], [9.775, 1.052, 7.291], [7.944, 10.154, 10.329], [9.137, 8.014, 11.171], [5.586, 0.775, 11.114], [4.837, 8.443, 8.123], [9.78, 6.434, 13.172], [6.283, 1.078, 8.739], [0.777, 1.049, 6.704], [5.947, 8.215, 13.013], [5.702, 6.305, 5.695], [0.133, 9.923, 10.424], [4.773, 6.846, 10.114], [7.134, 6.383, 6.567], [2.182, 0.416, 13.048], [3.78, 4.45, 5.44], [2.109, 9.531, 5.579], [1.842, 8.138, 6.42], [5.511, 2.351, 8.093], [9.476, 9.076, 13.744], [2.535, 3.349, 7.393], [4.111, 5.93, 6.09], [8.761, 3.317, 10.504], [6.579, 3.515, 7.87], [2.199, 6.795, 16.08], [0.484, 1.103, 10.279], [3.039, 5.946, 11.818], [9.037, 7.86, 12.784], [9.238, 9.154, 10.007], [4.159, 5.885, 7.714], [8.142, 3.76, 7.592], [2.794, 3.078, 8.962], [3.167, 3.178, 13.907], [2.269, 4.595, 11.433], [9.857, 4.885, 12.626], [8.94, 2.442, 6.992], [2.239, 0.499, 6.277], [9.228, 8.556, 6.934], [8.087, 7.658, 6.165], [5.133, 6.892, 8.557], [8.111, 5.044, 6.567], [3.501, 2.99, 6.129], [4.367, 2.756, 9.162], [4.866, 2.257, 6.619], [9.967, 2.322, 10.944], [2.849, 6.98, 5.772], [5.563, 4.839, 11.451], [3.508, 9.333, 8.452], [3.264, 0.193, 7.558], [6.653, 6.576, 8.109], [2.259, 8.384, 7.989], [7.454, 7.613, 13.163], [0.723, 4.781, 11.767], [3.04, 3.376, 12.253], [4.569, 10.0, 11.256], [0.204, 7.961, 6.477], [2.428, 4.365, 9.844], [7.456, 2.328, 10.66], [4.976, 6.908, 12.978], [5.635, 8.835, 11.538], [2.722, 1.611, 14.083], [8.663, 4.085, 9.103], [6.934, 0.86, 10.176], [3.61, 9.768, 9.992], [8.642, 4.459, 11.638], [4.645, 6.092, 11.554], [1.822, 1.857, 9.562], [9.896, 3.928, 13.898], [9.102, 10.183, 6.682], [2.8, 1.732, 5.346], [9.939, 0.973, 8.911], [10.963, 8.36, 22.861], [5.719, 0.336, 19.625], [4.113, 5.388, 17.5], [7.463, 3.113, 22.864], [2.223, 2.91, 19.344], [2.216, 4.406, 23.235], [3.963, 1.637, 21.474], [5.816, 8.314, 19.371], [10.962, 9.612, 21.278], [3.963, 3.111, 22.862], [5.712, 1.453, 17.769], [10.786, 9.461, 19.22], [0.857, 7.719, 18.426], [9.319, 6.888, 17.977], [9.213, 1.967, 23.288], [3.963, 6.888, 21.476], [7.464, 6.887, 21.475], [9.212, 9.656, 23.236], [9.214, 5.775, 21.763], [9.002, 2.99, 18.824], [10.964, 6.89, 21.472], [2.212, 1.965, 23.286], [2.321, 1.416, 17.828], [5.451, 1.026, 15.684], [3.924, 2.623, 17.498], [10.909, 3.941, 19.047], [3.963, 8.361, 22.863], [5.713, 1.965, 23.287], [2.168, 10.535, 19.473], [5.503, 7.34, 16.057], [10.963, 1.639, 21.475], [1.808, 10.478, 16.494], [9.184, 8.227, 19.531], [5.714, 7.215, 23.288], [5.785, 6.835, 17.942], [7.462, 9.611, 21.279], [10.962, 4.362, 21.281], [7.397, 0.265, 17.62], [7.555, 9.453, 19.168], [9.13, 1.425, 17.345], [7.464, 8.36, 22.862], [1.642, 9.765, 14.015], [7.581, 8.054, 17.668], [5.709, 4.406, 23.236], [9.21, 4.407, 23.238], [4.164, 10.572, 17.638], [7.463, 1.638, 21.476], [5.667, 5.497, 19.642], [9.216, 7.215, 23.288], [5.713, 0.525, 21.763], [9.214, 10.841, 19.652], [9.98, 10.024, 17.473], [3.963, 4.361, 21.278], [3.972, 4.1, 19.052], [7.5, 4.271, 19.188], [2.212, 0.526, 21.76], [7.516, 5.586, 17.683], [5.713, 5.776, 21.763], [5.712, 9.655, 23.236], [9.212, 0.526, 21.763], [7.463, 4.36, 21.28], [10.802, 5.279, 17.566], [4.135, 9.444, 19.252], [2.211, 9.656, 23.234], [0.52, 2.343, 17.549], [9.252, 5.454, 19.654], [3.963, 9.61, 21.278], [10.963, 3.111, 22.864], [10.661, 9.57, 15.544], [2.212, 5.776, 21.763], [2.212, 7.215, 23.288], [5.874, 3.034, 19.048], [3.856, 9.827, 15.421], [5.61, 2.89, 12.073], [5.695, 9.254, 14.144], [7.428, 8.614, 15.519], [2.284, 6.625, 17.861], [4.792, 3.374, 14.24], [4.088, 5.896, 15.19], [9.765, 7.669, 16.112], [7.239, 2.04, 13.585], [6.34, 2.404, 15.036], [0.538, 5.465, 15.287], [2.26, 5.445, 19.479], [2.398, 4.306, 14.69], [7.31, 2.608, 16.614], [1.181, 1.012, 11.953], [9.503, 1.748, 13.381], [3.602, 7.812, 18.306], [9.577, 0.801, 15.415]]}, "run_times": ["melt and quench of 2 cells with the learned potential PET-MAD, 64 runs (162 atoms): 3,599 to 6,695 s each on 4 vCPUs (AMD EPYC, Intel Xeon).", "r²SCAN relaxation, 128 runs (162 atoms): 122 to 796 s each on 16 vCPUs (AMD EPYC, Intel Xeon).", "HSE06 single point, 4 runs (162 atoms): 448 to 781 s each on 16 vCPUs (AMD EPYC, Intel Xeon)."]}